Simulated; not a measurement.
{"what": "the Si 2p and N 1s XPS lines at a defect", "defect": "a dangling bond on Ga, backed by three N", "passivant": "Si in place of the Ga", "place": "0.6 Å into the Al₀.₂₅Ga₀.₇₅N from interface 1, the metal face, (0001), of Al₀.₂₅Ga₀.₇₅N under SiO₂", "stack": "SiO₂ on the polar faces of Al₀.₂₅Ga₀.₇₅N", "series": ["XPS lines: one dangling bond's passivants (at H156, a dangling bond on Ga, backed by three N) in a stack of SiO₂ on the polar faces of Al₀.₂₅Ga₀.₇₅N, by the passivant"], "model": "The clean cell has 266 atoms and is 11.5 × 11.5 Å in the plane. It repeats 12 Å of Al₀.₂₅Ga₀.₇₅N and 13 Å of amorphous SiO₂, with no vacuum. In the plane the Al₀.₂₅Ga₀.₇₅N has r²SCAN's lattice constant of GaN (a = 3.184 Å). About a quarter of each plane's cations are Al, at random, but its band edges are an ordered alloy's. The film is one small, fully bonded network of about 2.3 g/cm³, which stands in for the glass. Interface 1 has nine Ga–O and three Al–O bonds to the film. Interface 2 has seven N–Si and four N–Ga bonds to the film, with four Ga atoms in the film beside it. Both faces' bonding was chosen by counting electrons, to fill every bond and to offset the crystal's polarisation. The cell has one threefold Al atom and three threefold O atoms. The cell began with the bonds of a model of SiO₂ on the polar faces of GaN. That is one of 48 networks that were annealed by switching bonds under a model of springs, with six H atoms on chosen sorts of site. The learned potential PET-MAD relaxed the lowest, and r²SCAN chose among eight for a low energy, a clean gap, a small field in the channel and a usual density. The cell was aged until 47 anneals and pushes with PET-MAD proposed nothing that r²SCAN put 0.01 eV lower. r²SCAN then relaxed its atoms and its period. A real interface has many local structures, and this is only one.", "method": "XPS binding energies by ΔSCF in VASP 6.6.1, with plane waves to 420 eV and PAW potentials, in the screened hybrid HSE06, the meta-GGA r²SCAN and the GGA PBEsol, each self-consistent. A binding energy is the total energy with one core electron taken from one atom, less the ground state's, with the atoms held. The valence electrons relax about the hole. The hole is spherical and has no spin, and the other core electrons are frozen, so there are no multiplets, spin–orbit splittings, satellites or widths. The structures were relaxed beforehand in our DFT code's HSE06. The runs have the one k-point (¼, ¼, ¼). The electron leaves the cell, and the hole's periodic images are removed by this study's own solution of Komsa and Pasquarello's model, with the layers' calculated optical permittivities. That leaves a lone hole at its nearest interface, with the thick layer on each side going on for ever, and with any layer of under 8.5 Å between them as it is. No layer has free carriers. The defect has the lowest form that a search found near its site, from starts that were built by rule or proposed by learned potentials. It's named as it was built, and its bonds show what it became. Only a few of the added and near atoms have a hole. Most near ones were picked for a bond to an added atom or for the largest change of their potential in our DFT code, so they aren't typical. Each charge has the spin that a search for lower electronic states found in our DFT code, and keeps it with the hole. Of the charges that stayed at the defect, those given are up to three that HSE06 has lowest as the Fermi level crosses the gap of Al₀.₂₅Ga₀.₇₅N, with the one at its top, and the neutral one of a bare O vacancy. None under −4 was tried, and those over +4 only for some impurities and added protons. The defect's own images are removed by that model too, with static permittivities, and its cell is lined up with the clean stack at the far atoms. The PAW files are Al_GW, Ga_d, H, N, O and Si_GW. VASP's warning from BRMIX comes once, as a charged cell's run starts from neutral atoms' densities, and is harmless there. Where mixing didn't settle, a run went on by direct minimisation, and any error from FEXCP is that first try's.", "known_errors": "Against measurements, this study's HSE06 values (r²SCAN's at metals) were off on average by 0.32 eV (28.4%) in 55 shifts of atoms at interfaces or defects (with the right sign in 50 of the 51 of 0.3 eV or more), 0.33 eV (12.1%) in 16 shifts between layers (with the right sign in 16 of the 16 of 0.3 eV or more) and 0.42 eV (42% of a typical shift of 1 eV) in 38 lines counted from another element's or from a metal's Fermi level. Our marks are 25% with nine right signs in ten for each of the first two groups, and 0.5 eV for the third. By those, the first misses. Without GeO₂'s values, whose miss led us to change Ge's PAW file, the first group was 0.29 eV (26.6%) off, and the first misses. 49 more measured values have no calculated one. A measured peak's assignment to a bonding is itself often inferred, and some were measured on another shell, as Ga's and Ge's 3d. Of the shifts in the first two groups, Si's 36 were 0.20 eV (10.8%) off. As a test of the frozen core, HSE06's shifts between gas molecules were set against all-electron ΔSCF in PySCF: Si 2p was, on average over 5 shifts, 0.26 eV (12%) too large; N 1s was, on average over 5 shifts, 0.07 eV (2%) off. In r²SCAN, a cell of twice the area moved six shifts in three clean stacks by up to 0.04 eV (4% of a shift of 1 eV), and a 4 × 4 mesh of k-points by up to 0.01. A shift between two layers includes this model's interface dipole. Its error can only be judged from the band offsets, which have the functional's own error too. In our DFT code's HSE06 its barrier for holes from Al₀.₂₅Ga₀.₇₅N into amorphous SiO₂, at its (0001) face, is 2.27 eV (70%) under one laboratory's measurement. Over this study's defects the size checks average 0.02, 0.03 and 0.07 eV at charges 0, ±1 and ±2 (about 9, 3 and 6% of the initial-state changes), though far-reaching forms have none. At ±3 and ±4, where few have one, the correction for the defect's images averages 0.4 eV (25%). No higher charge has one, so those are the least sure. ", "notes": ["An unpaired electron splits the lines of the atoms that it lies on, and the values are of the mean.", "No value is given where the hole pulls an empty level under the filled ones, and draws electrons into it, which sudden photoemission need not do. That is so in r²SCAN and PBEsol for Si267 in charge +1."], "conventions": "A shift is positive where the binding energy is higher, and counts from a layer's mean line in the clean stack: Si 2p from that of the amorphous SiO₂ and N 1s from that of the Al₀.₂₅Ga₀.₇₅N. A mean line is that of the layer's regular inner atoms, with their mean initial state and the mean screening of up to three of them. A shift's initial-state part is that of the core's Kohn–Sham level in the ground state, and its final-state part is the rest, which comes from how the hole is screened. Each binding energy is calculated as a difference from the same line in a gas, and put on an absolute scale by the measured Si 2p at 107.3 eV in SiH₄ (as given in Ozaki, arXiv:1607.05544, 2016) and N 1s at 405.56 eV in NH₃ (as given in Huang, J. Chem. Theory Comput., 20, 7990, 2024). A shift uses no measured value. The valence edge of Al₀.₂₅Ga₀.₇₅N is its bulk's, at the layer's middle in the clean stack, in each functional's own bands, and a crystal's includes spin–orbit coupling. Its distance from this cell's last filled level is our DFT code's, with r²SCAN's for PBEsol. A measurement from the Fermi level is higher by that level's height over the edge. An IAO charge is an atom's charge in our DFT code's intrinsic atomic orbitals, in HSE06, without the hole. Atoms keep their numbers in the clean stack. A depth counts from the plane that divides two layers, which an interface's own atoms can lie on either side of. Interface 1 is the metal face, (0001), of Al₀.₂₅Ga₀.₇₅N under SiO₂. Interface 2 is the N face, (000-1), of Al₀.₂₅Ga₀.₇₅N under SiO₂. Added atoms follow the last. A change is an atom's binding energy with the defect, less its own in the clean stack. Places in Å count from the defect's centre, with z across the layers. In the model of the images the defect is three Gaussian charges of either sign, at that centre and 4 Å above and below it, which add up to its own and are fitted to the far atoms' levels.", "mean_lines_of_the_clean_stack": [{"line": "N 1s", "layer": "Al₀.₂₅Ga₀.₇₅N", "inner_atoms": 45, "of_which_a_hole_counts_in_the_mean": 1, "shift_eV": "the zero", "N 1s binding energy from the valence edge of Al₀.₂₅Ga₀.₇₅N, eV": {"HSE06": 394.99, "r²SCAN": 395.46, "PBEsol": 395.95}, "standard_deviation_of_their_initial_state_shifts_in_PBEsol_eV": 0.16, "slope_of_the_layer's_initial_state_shifts_along_z_in_PBEsol_eV_per_nm": -0.15, "part of the line that is screening by the other layers, in the continuum model, eV": 0.05}, {"line": "Si 2p", "layer": "amorphous SiO₂", "inner_atoms": 19, "of_which_a_hole_counts_in_the_mean": 3, "shift_eV": "the zero", "Si 2p binding energy from the valence edge of Al₀.₂₅Ga₀.₇₅N, eV": {"HSE06": 100.56, "r²SCAN": 101.11, "PBEsol": 101.19}, "standard_deviation_of_their_initial_state_shifts_in_PBEsol_eV": 0.18, "slope_of_the_layer's_initial_state_shifts_along_z_in_PBEsol_eV_per_nm": 0.0, "part of the line that is screening by the other layers, in the continuum model, eV": -0.12}], "the_same_atoms_in_the_clean_stack": [{"atom": "N93", "place": "3.9 Å into the Al₀.₂₅Ga₀.₇₅N from interface 1", "bonds_angstrom": {"Al109": 1.884, "Ga110": 1.933, "Ga78": 1.935, "Ga107": 1.963}, "iao_charge": -0.91, "N 1s shift, eV": {"HSE06": -0.06, "r²SCAN": -0.05, "PBEsol": -0.05}, "parts_of_PBEsol's_shift_eV": {"initial_state": -0.11, "final_state": 0.06}}, {"atom": "N122", "place": "1.3 Å into the Al₀.₂₅Ga₀.₇₅N from interface 1", "bonds_angstrom": {"Al136": 1.912, "Ga148": 1.942, "Ga107": 1.947, "Ga138": 1.967}, "iao_charge": -0.91, "N 1s shift, eV": {"HSE06": -0.18, "r²SCAN": -0.17, "PBEsol": -0.17}, "parts_of_PBEsol's_shift_eV": {"initial_state": -0.28, "final_state": 0.11}}], "with_the_defect": [{"charge": "+2", "net_spin_moment_mu_B": 0, "Fermi levels at which our DFT code's HSE06 has it lowest of the charges that stayed at the defect, in eV over the valence edge of Al₀.₂₅Ga₀.₇₅N where that layer comes nearest, in a gap of 3.72 eV": [0.0, 2.27], "place": "1.6 Å into the Al₀.₂₅Ga₀.₇₅N from interface 1", "new_bonds_angstrom": {"N93–Si267": 1.97, "N122–Si267": 1.74, "N124–Si267": 1.72, "N125–Si267": 1.75}, "atoms_with_a_hole": [{"atom": "Si267", "which": "added", "place": "1.6 Å into the Al₀.₂₅Ga₀.₇₅N from interface 1", "bonds_angstrom": {"N124": 1.716, "N122": 1.743, "N125": 1.752, "N93": 1.965}, "iao_charge": 1.49, "Si 2p shift, eV": {"HSE06": 0.74, "r²SCAN": 0.62, "PBEsol": 0.65}, "parts_of_PBEsol's_shift_eV": {"initial_state": 1.89, "final_state": -1.24}}, {"atom": "N93", "which": "bonded to the added Si", "place": "3.6 Å into the Al₀.₂₅Ga₀.₇₅N from interface 1", "bonds_angstrom": {"Al109": 1.933, "Si267": 1.965, "Ga110": 1.971, "Ga107": 2.004, "Ga78": 2.309}, "iao_charge": -0.96, "N 1s shift, eV": {"HSE06": 1.6, "r²SCAN": 1.56, "PBEsol": 1.48}, "parts_of_PBEsol's_shift_eV": {"initial_state": 1.51, "final_state": -0.03}, "change_eV": {"HSE06": 1.66, "r²SCAN": 1.61, "PBEsol": 1.53}, "parts_of_PBEsol's_change_eV": {"initial_state": 1.62, "final_state": -0.09}}, {"atom": "N122", "which": "bonded to the added Si", "place": "1.3 Å into the Al₀.₂₅Ga₀.₇₅N from interface 1", "bonds_angstrom": {"Si267": 1.743, "Al136": 2.002, "Ga148": 2.022, "Ga107": 2.051}, "iao_charge": -0.96, "N 1s shift, eV": {"HSE06": 1.57, "r²SCAN": 1.54, "PBEsol": 1.45}, "parts_of_PBEsol's_shift_eV": {"initial_state": 1.28, "final_state": 0.17}, "change_eV": {"HSE06": 1.75, "r²SCAN": 1.72, "PBEsol": 1.62}, "parts_of_PBEsol's_change_eV": {"initial_state": 1.57, "final_state": 0.05}}], "near_atoms_angstrom": {"Si267": [0.0, 0.0, 0.0], "N124": [1.28, -1.14, 0.1], "N122": [-1.62, -0.56, 0.29], "N125": [0.4, 1.68, 0.29], "N93": [0.03, 0.02, -1.97], "Ga107": [-1.88, -0.55, -1.75], "Al109": [1.42, -1.3, -1.79], "Ga110": [0.53, 1.92, -1.77], "Al141": [-0.88, 3.0, 0.53], "Ga137": [1.04, -2.91, 0.91], "Ga148": [-3.02, 0.78, 0.87], "Ga140": [3.08, -0.81, 0.93], "Al136": [-2.18, -2.39, 0.91], "Ga143": [2.25, 2.29, 1.14], "N121": [-0.75, -3.52, 0.35], "N123": [-2.6, 2.57, 0.2], "N128": [3.56, 1.01, 0.42]}, "PBEsol's initial-state changes of the near atoms' lines, with no hole, eV": {"N124 1s": 1.45, "N122 1s": 1.57, "N125 1s": 1.42, "N93 1s": 1.62, "Ga107 2p": 1.36, "Al109 2p": 1.39, "Ga110 2p": 1.29, "Al141 2p": 1.18, "Ga137 2p": 1.0, "Ga148 2p": 1.05, "Ga140 2p": 1.2, "Al136 2p": 1.14, "Ga143 2p": 1.07, "N121 1s": 0.8, "N123 1s": 0.84, "N128 1s": 0.93}}, {"charge": "+1", "net_spin_moment_mu_B": 1, "hirshfeld_spins_in_dft's_HSE06": {"Si267": 0.58}, "Fermi levels at which our DFT code's HSE06 has it lowest of the charges that stayed at the defect, in eV over the valence edge of Al₀.₂₅Ga₀.₇₅N where that layer comes nearest, in a gap of 3.72 eV": [2.27, 2.91], "place": "0.8 Å into the Al₀.₂₅Ga₀.₇₅N from interface 1", "new_bonds_angstrom": {"N122–Si267": 1.78, "N124–Si267": 1.78, "N125–Si267": 1.8}, "atoms_with_a_hole": [{"atom": "Si267", "which": "added", "place": "0.8 Å into the Al₀.₂₅Ga₀.₇₅N from interface 1", "bonds_angstrom": {"N124": 1.777, "N122": 1.785, "N125": 1.8}, "bond_angles_degrees": [109, 110, 114], "iao_charge": 1.12, "Si 2p shift, eV": {"HSE06": -0.57}}, {"atom": "N93", "which": "3.1 Å from the defect's centre", "place": "3.9 Å into the Al₀.₂₅Ga₀.₇₅N from interface 1", "bonds_angstrom": {"Al109": 1.874, "Ga110": 1.918, "Ga78": 1.946, "Ga107": 1.946}, "iao_charge": -0.92, "N 1s shift, eV": {"HSE06": 0.44, "r²SCAN": 0.44, "PBEsol": 0.43}, "parts_of_PBEsol's_shift_eV": {"initial_state": 0.35, "final_state": 0.08}, "change_eV": {"HSE06": 0.5, "r²SCAN": 0.49, "PBEsol": 0.48}, "parts_of_PBEsol's_change_eV": {"initial_state": 0.47, "final_state": 0.01}}, {"atom": "N122", "which": "bonded to the added Si", "place": "1.3 Å into the Al₀.₂₅Ga₀.₇₅N from interface 1", "bonds_angstrom": {"Si267": 1.785, "Al136": 1.991, "Ga148": 2.006, "Ga107": 2.023}, "iao_charge": -0.93, "N 1s shift, eV": {"HSE06": 0.99, "r²SCAN": 0.98, "PBEsol": 0.92}, "parts_of_PBEsol's_shift_eV": {"initial_state": 0.83, "final_state": 0.09}, "change_eV": {"HSE06": 1.17, "r²SCAN": 1.15, "PBEsol": 1.09}, "parts_of_PBEsol's_change_eV": {"initial_state": 1.12, "final_state": -0.03}}], "near_atoms_angstrom": {"Si267": [0.0, 0.0, 0.0], "N124": [1.23, -1.08, -0.7], "N122": [-1.63, -0.54, -0.48], "N125": [0.39, 1.69, -0.47], "Ga137": [1.03, -2.88, 0.06], "Ga107": [-1.73, -0.5, -2.5], "N93": [0.04, 0.03, -3.12], "Ga110": [0.5, 1.79, -2.52], "Ga148": [-3.04, 0.8, 0.05], "Al109": [1.34, -1.21, -2.57], "Ga140": [3.06, -0.79, 0.09], "Al141": [-0.89, 3.03, -0.32], "Al136": [-2.19, -2.36, 0.09], "Ga143": [2.23, 2.31, 0.32], "O151": [2.24, -1.92, 1.49], "O152": [-2.86, 1.22, 1.79], "N121": [-0.76, -3.5, -0.47]}, "PBEsol's initial-state changes of the near atoms' lines, with no hole, eV": {"N124 1s": 1.05, "N122 1s": 1.12, "N125 1s": 1.01, "Ga137 2p": 0.64, "Ga107 2p": 0.66, "N93 1s": 0.47, "Ga110 2p": 0.61, "Ga148 2p": 0.65, "Al109 2p": 0.66, "Ga140 2p": 0.8, "Al141 2p": 0.72, "Al136 2p": 0.73, "Ga143 2p": 0.68, "O151 1s": 0.82, "O152 1s": 0.5, "N121 1s": 0.44}}, {"charge": "0", "net_spin_moment_mu_B": 0, "Fermi levels at which our DFT code's HSE06 has it lowest of the charges that stayed at the defect, in eV over the valence edge of Al₀.₂₅Ga₀.₇₅N where that layer comes nearest, in a gap of 3.72 eV": [2.92, 3.72], "place": "0.5 Å into the Al₀.₂₅Ga₀.₇₅N from interface 1", "new_bonds_angstrom": {"N122–Si267": 1.89, "N124–Si267": 1.9, "N125–Si267": 1.94}, "atoms_with_a_hole": [{"atom": "Si267", "which": "added", "place": "0.5 Å into the Al₀.₂₅Ga₀.₇₅N from interface 1", "bonds_angstrom": {"N122": 1.894, "N124": 1.897, "N125": 1.945}, "bond_angles_degrees": [100, 102, 105], "iao_charge": 0.71, "Si 2p shift, eV": {"HSE06": -2.51, "r²SCAN": -2.58, "PBEsol": -2.27}, "parts_of_PBEsol's_shift_eV": {"initial_state": -0.79, "final_state": -1.48}}, {"atom": "N93", "which": "3.4 Å from the defect's centre", "place": "3.9 Å into the Al₀.₂₅Ga₀.₇₅N from interface 1", "bonds_angstrom": {"Al109": 1.875, "Ga110": 1.923, "Ga78": 1.924, "Ga107": 1.951}, "iao_charge": -0.92, "N 1s shift, eV": {"HSE06": -0.11, "r²SCAN": -0.1, "PBEsol": -0.09}, "parts_of_PBEsol's_shift_eV": {"initial_state": -0.18, "final_state": 0.09}, "change_eV": {"HSE06": -0.05, "r²SCAN": -0.04, "PBEsol": -0.04}, "parts_of_PBEsol's_change_eV": {"initial_state": -0.06, "final_state": 0.02}}, {"atom": "N122", "which": "bonded to the added Si", "place": "1.3 Å into the Al₀.₂₅Ga₀.₇₅N from interface 1", "bonds_angstrom": {"Si267": 1.894, "Al136": 1.96, "Ga107": 1.966, "Ga148": 1.972}, "iao_charge": -0.92, "N 1s shift, eV": {"HSE06": -0.06, "r²SCAN": -0.03, "PBEsol": -0.03}, "parts_of_PBEsol's_shift_eV": {"initial_state": -0.04, "final_state": 0.01}, "change_eV": {"HSE06": 0.11, "r²SCAN": 0.14, "PBEsol": 0.14}, "parts_of_PBEsol's_change_eV": {"initial_state": 0.24, "final_state": -0.1}}], "near_atoms_angstrom": {"Si267": [0.0, 0.0, 0.0], "N122": [-1.66, -0.5, -0.77], "N124": [1.23, -1.05, -0.98], "N125": [0.39, 1.75, -0.74], "Ga137": [1.01, -2.81, -0.22], "Ga140": [3.02, -0.75, -0.2], "Ga148": [-3.02, 0.83, -0.24], "Al136": [-2.19, -2.29, -0.19], "Ga143": [2.18, 2.35, 0.03], "O151": [2.28, -1.89, 1.23], "Al141": [-0.89, 3.07, -0.59], "Ga107": [-1.72, -0.44, -2.73], "Ga110": [0.5, 1.82, -2.74], "Al109": [1.33, -1.16, -2.83], "N93": [0.04, 0.08, -3.4], "O152": [-2.89, 1.3, 1.5], "N121": [-0.78, -3.46, -0.76]}, "PBEsol's initial-state changes of the near atoms' lines, with no hole, eV": {"N122 1s": 0.24, "N124 1s": 0.13, "N125 1s": 0.19, "Ga137 2p": 0.04, "Ga140 2p": 0.18, "Ga148 2p": 0.12, "Al136 2p": 0.19, "Ga143 2p": 0.11, "O151 1s": 0.21, "Al141 2p": 0.13, "Ga107 2p": 0.05, "Ga110 2p": 0.03, "Al109 2p": 0.04, "N93 1s": -0.06, "O152 1s": 0.02, "N121 1s": -0.03}}], "agreement_of_the_functionals_on_the_changes": {"margin": 0.1, "all methods": {"on_each_atom's_sign": {"agree": 5, "disagree": 0, "too_close_to_tell": 1}, "on_each_pair's_order": {"agree": 14, "disagree": 0, "too_close_to_tell": 1}}, "r²SCAN against HSE06": {"on_each_atom's_sign": {"agree": 5, "disagree": 0, "too_close_to_tell": 1}, "on_each_pair's_order": {"agree": 14, "disagree": 0, "too_close_to_tell": 1}, "mean_difference": -0.0117, "mean_absolute_difference_as_percent_of_the_mean_size": 2.9, "mean_absolute_difference_in_changes_between_atoms_as_percent_of_their_mean_size": 3.7}, "PBEsol against HSE06": {"on_each_atom's_sign": {"agree": 5, "disagree": 0, "too_close_to_tell": 1}, "on_each_pair's_order": {"agree": 14, "disagree": 0, "too_close_to_tell": 1}, "mean_difference": -0.0533, "mean_absolute_difference_as_percent_of_the_mean_size": 7.6, "mean_absolute_difference_in_changes_between_atoms_as_percent_of_their_mean_size": 8.9}}, "median minutes for one hole on 32 CPUs, with each functional starting from the last one's orbitals": {"PBEsol": 6.1, "r²SCAN": 7.2, "HSE06": 50.6}, "run_times": ["single points of the ground state in VASP, in PBEsol, then r²SCAN, then HSE06, 4 runs (265 to 266 atoms): 3,289 to 8,464 s each on 32 vCPUs (AMD EPYC, Intel Xeon).", "single points with a core hole in VASP, in PBEsol, then r²SCAN, then HSE06, 15 runs (265 to 266 atoms): 2,371 to 8,508 s each on 32 vCPUs (AMD EPYC, Intel Xeon).", "single points with a core hole in VASP, in PBEsol, then r²SCAN (265 atoms): 2,153 s on 32 vCPUs (AMD EPYC)."]}